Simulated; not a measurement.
{"formula": "Mg8PdAu2", "space_group": "Immm", "property": "optical response and colour of a metal", "method": {"name": "r²SCAN", "program": "dft", "known_error": "In our tests on 21 metals, its reflectance near 633 nm missed the measured one by 4 percentage points in the median, but by 19 to 28 in copper, TiN and AuAl₂, and in an earlier test by 38 in VN."}, "notes": ["The spectrum is that of independent particles, without local fields or spin–orbit coupling. The free electrons' damping isn't calculated, but taken as 0.1 eV. The transitions between bands are smeared by 0.1 eV, and their lifetimes, which would smooth peaks and dips, are left out.", "A reflectance is a flat surface's at normal incidence, and the colour is that of its mirror reflection in daylight. They and ε are means over polarisations. The film is free-standing and has that mean ε, and the sunlight is AM1.5G. The sphere is far smaller than the wavelength, and a value for a range is a mean over photon energy. The dip is the lowest clear local minimum from 390 to 750 nm, and its place is only rough.", "The lowest plasmon is taken as the first energy at which ε₁ rises through zero with an ε₂ under 2, or under 5 if that zero is sharp. The strongest peak of energy loss can lie far higher. Over 8 eV ε₁ often grazes zero, so the plasmon can be many eV wide, and another zero could have counted. Its energy hasn't been tested against measurement."], "structure": {"cell": {"a": 4.486, "b": 7.488, "c": 12.479}, "sites": [["Mg", "4g", 0, 0.3059, 0], ["Mg", "4i", 0, 0, 0.142], ["Mg", "8l", 0, 0.2221, 0.3433], ["Pd", "2b", 0, 0.5, 0.5], ["Au", "4j", 0.5, 0, 0.3087]], "relaxed_in": "r²SCAN", "starting_structure": "a calculated one from the Alexandria database"}, "values": {"unscreened_plasma_energy_of_free_electrons_eV": 6.03, "least_unscreened_plasma_energy_over_polarisations_eV": 5.47, "polarisation_of_plasmon_and_onset": "along a", "lowest_plasmon_eV": 11.14, "interband_onset_eV": null, "reflectance_percent": {"450 nm": 68, "550 nm": 61, "633 nm": 60, "650 nm": 61}, "permittivity_at_633_nm": {"ε1": -6.7, "ε2": 14}, "dip_in_reflectance": {"wavelength_nm": 590, "reflectance_percent": 58}, "interband_ε2": {"0.5 eV": 106, "0.75 eV": 57, "1 eV": 29, "1.25 eV": 19, "1.5 eV": 13, "2 eV": 14, "3 eV": 9.6, "5 eV": 2.5}, "plasmonic_quality_−ε1/ε2_at_633_nm": 0.49, "colour_CIELAB": {"L*": 83, "a*": -2, "b*": -5, "C*": 5}, "sunlight_absorbed_by_an_opaque_piece_percent": 26, "daylight_through_a_10_nm_film_percent": 25, "width_of_hyperbolic_range_eV": 0.0, "absorption_of_a_small_sphere_in_water_um2_per_um3": {"400 to 700 nm": 17, "700 to 1350 nm": 3.7}, "mean_interband_ε2_from_800_to_2500_nm": 40}, "ground_state": {"method": "r²SCAN", "program": "dft", "energy_above_hull_meV_per_atom": 37, "magnetic_order": "none"}, "notes_on_the_results": {"notes": ["The free electrons' plasma energy is 6.03 eV (6.6 along a, 5.9 along b and 5.5 along c). The plasmon is given for light polarised along a, where the crystal conducts best. With the transitions between bands, the lowest plasmon lies at 11.14 eV, where that polarisation's ε₁ rises through zero and ε₂, with the free electrons' part, is 0.92.", "Up to 8 eV, the mean ε₂ of the transitions between bands has a local peak of 18 at 2.3 eV. For light polarised along a, the ε₂ of the transitions between bands is already over 1 at 0.3 eV, the lowest energy that is looked at, so no onset is given. A clear window, in which it stays under 1 just above the plasmon, is looked for only where the plasmon lies under 5 eV.", "At 633 nm, depending on the polarisation, it reflects 58% along a, 57% along b and 64% along c, a contrast of 7 points.", "The absorption of a small sphere of it in water has no strong, clear peak between 0.5 and 5 eV, but rises to 193 μm² per μm³ by 5 eV. The sphere's plasmon needs ε₁ near −3.5 and a small ε₂."]}, "run_times": {"this_property": ["r²SCAN single point with independent-particle optics (11 atoms, 300 k-points, 150-point k-mesh for the optics, 136 bands, k·p interpolation between the k-points): 1.9 min on 4 vCPUs (AMD EPYC)."]}}